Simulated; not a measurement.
{"what": "Modifying a surface, as before an etch: added O, on bare Au(100)", "coverage": "32 O atoms in the cell, which is 23.8 per nm², or 2 for each (1×1) cell of the unreconstructed face", "series": "The coverage changes, through 1, 4, 8, 12, 16, 24 and 32 in the cell.", "method": "Plane-wave PAW DFT in our DFT code, with a smooth cutoff centred on 570 eV, a Γ-centred 3×3 mesh, a dipole correction, and Gaussian smearing of 0.2 eV, extrapolated to zero. Slabs and gases were relaxed in r²SCAN+rVV10. RPBE and rev-vdW-DF2 are single points on the r²SCAN+rVV10 structures and lattice, and of those only rev-vdW-DF2 has dispersion. The cell keeps the untreated lattice, so a modified layer can be strained. Energies have no zero-point, thermal or spin–orbit terms, and none is a barrier. Each slab's energy had a search for lower electronic states, spin-polarised ones included. Each gas is the lowest of a few shapes, in each functional's own lowest spin, which needn't be the measured ground state.", "starting_surface": "Au₈₀, over 134.5 Å². The slab was cut from the bulk crystal, with 5 atomic layers. The lowest 2 are held at the bulk's places. It lacks any reconstruction that needs a larger cell or another number of atoms, which the real clean face can have.", "search": "Basin hopping with short anneals, on the learned potentials PET-MAD-XS and PET-MAD-S (1.6), which have no spin, tried 23,289 structures, with the added atoms on the surface, in its bonds and beneath it. From the lowest, 200 more were tried on another learned potential. The lowest structures on like materials were also tried here, first on a learned potential. The surface's own atoms could move, but none was added or lost. A structure didn't count if a molecule had come off, if two like added atoms had bonded, if one lay among the held atoms, or if it stood over 6 Å above the starting top. DFT calculated 20 of them and relaxed 9, with PET-MAD-S choosing the optimiser's steps. DFT ranked them without spin, apart from the few that had a search for lower states, and then tried 17 of the others again with spin. The lowest in this cell needn't be the real surface's form, nor one that it can reach.", "known_errors": "This kind's check against measurements passed for structures, and missed for energies and levels. In r²SCAN+rVV10, 25 bond lengths of adatoms on metals, Si and Ge were off by a mean 1.3% (0.03 Å), and the commonest site was right in all 30 layers, though for I on Ni(100) the lowest structure was a rebuilt one, and not the measured overlayer. It overbound H, O, Cl and I on metals by a mean 12% of the bond to the free atom (0.41 eV in 14 cases, against a mark of 8%), and by 28% in the four with a halogen. On those 14, rev-vdW-DF2 erred by 12% and RPBE by 5%. They take the lowest calculated coverage, which can be below the measured one. In r²SCAN+rVV10, eight changes of a work function, ionisation energy or electron affinity were off by a mean 38% (0.51 eV, against a mark of 25%), and 11 of 12 measured signs were right. The largest error was 87% (2.6 eV), for O on diamond, where the search found a rebuilt layer that the real surface needn't have. Against nine measured enthalpies of reactions among main-group gases, the bare electronic energies were off by a mean 2% (0.16 eV) in r²SCAN+rVV10, 8% in RPBE, 5% in rev-vdW-DF2 and 2% in HSE06. Against four of tungsten's fluorides, which also lack spin–orbit coupling, r²SCAN+rVV10 overbound by a mean 7% (0.9 eV). Removal energies haven't been checked against measurements, and aren't etch rates. They can jump by several eV between coverages, with how well the hole heals. Of about 1,600 whose remaining atoms another calculation also reached, a fifth were over 10% lower with the rest in its lowest known form. RPBE's removal energies can be far below the others'. In one test each on Si, TiN and HfO₂, relaxing the slabs in RPBE at its own volume raised them by 1, 5 and 19% (up to 0.65 eV), which closed under a fifth of that difference. A second search, twice as hard and from another seed, ended over 0.05 eV a cell above or below the first in 3 of 78 plain overlayers, and in 33 of 76 rebuilt layers. Those 33 differed by a median 3% of the mean reaction energy (0.04 eV), and four by over 10%. On the same structures and one k-point, VASP differed from our DFT code by a mean 0.7% in both 173 reaction energies (0.01 eV) and 100 removal energies (0.03 eV). Lower structures can still have been missed. A rebuilt layer's shift of levels depends on the structure that its search ended in, which all the methods share. In 76 such layers a second search moved it by a mean 22% (0.24 eV) in r²SCAN+rVV10, and by up to 2 eV, with a change of sign. It moved 78 plain overlayers' shifts by a mean 4%, and seven of those by 0.05 to 0.5 eV.", "doubts": ["Some of these results are doubtful; see the notes after them."], "lowest_structure_in_r²SCAN+rVV10": "Back bonds broken in the cell: 84. Added atoms that lie beneath a neighbour: 16. Atoms other than H, N, O, S and halogens that lie over 1.2 Å from the starting places that they best match: 20 Au (up to 3.4 Å; 12 lifted by over 1.5 Å, and at most 2.7). With so many moved, another matching of the atoms could give far fewer broken and new bonds. New bonds among the surface's own atoms: 4 Au–Au. The added atoms have parted a group of 12 of its own atoms from the rest, so which atom came from where is unsure.", "reaction_energies_eV (negative is downhill)": [{"reaction": "1/2 O₂(g) → O(surface)", "mean_from_the_starting_surface": {"r²SCAN+rVV10": -0.34, "RPBE": 0.07, "rev-vdW-DF2": -0.33}, "methods_on_its_sign": "they disagree, though the two with dispersion agree", "mean_from_24_to_32_in_the_cell": {"r²SCAN+rVV10": -0.38, "RPBE": -0.04, "rev-vdW-DF2": -0.43}}, {"reaction": "O(g) → O(surface)", "mean_from_the_starting_surface": {"r²SCAN+rVV10": -3.18, "RPBE": -2.82, "rev-vdW-DF2": -3.41}, "methods_on_its_sign": "they agree"}, {"reaction": "H₂O(g) → O(surface) + H₂(g)", "mean_from_the_starting_surface": {"r²SCAN+rVV10": 2.14, "RPBE": 2.43, "rev-vdW-DF2": 2.1}, "methods_on_its_sign": "they agree"}], "taking_off_an_atom": {"about": "The energy to take one atom of the surface into the gas, alone or with ligands from within 5 Å. PET-MAD-S ranked up to 12 unlike atoms that have enough within that reach, mostly with only their own and the nearest others, and DFT relaxed what the easiest of those left behind. That had no further search, so each value is an upper bound on its reaction's energy in this cell. A lone atom was taken from a modified site. Bonds and moves are net changes, since a like atom can drop into the hole. Only these products were tried.", "from_this_surface": [{"leaves_as": "Au(g)", "its_unpaired_electrons_in_r²SCAN+rVV10": 1, "energy_eV": {"r²SCAN+rVV10": 4.52, "RPBE": 3.22, "rev-vdW-DF2": 4.21}, "methods_on_the_sign": "they agree", "bonds_cut": {"Au–Au": 2, "Au–O": 4}, "atoms_tried": 5, "largest_move_of_the_rest_Å": 0.61}, {"leaves_as": "AuO(g)", "its_unpaired_electrons_in_r²SCAN+rVV10": 1, "energy_eV": {"r²SCAN+rVV10": 5.97, "RPBE": 3.49, "rev-vdW-DF2": 5.26}, "methods_on_the_sign": "they agree", "bonds_cut": {"Au–Au": 2, "Au–O": 5}, "net_bonds_gained_by_the_rest": {"Au–Au": 1}, "its_ligands": "It had 1 of its 1 ligand already.", "atoms_tried": 5, "largest_move_of_the_rest_Å": 0.67, "doubts": ["Some of these results are doubtful; see the notes after them."], "notes_on_the_results": {"doubts": ["It's magnetic in r²SCAN+rVV10 (0.6 μB over all atoms) but hardly or not at all in RPBE, so that may be r²SCAN's known excess of magnetism."]}}], "from_the_starting_surface": [{"leaves_as": "Au(g)", "its_unpaired_electrons_in_r²SCAN+rVV10": 1, "energy_eV": {"r²SCAN+rVV10": 4.23, "RPBE": 2.85, "rev-vdW-DF2": 3.81}, "methods_on_the_sign": "they agree", "bonds_cut": {"Au–Au": 8}, "atoms_tried": 1, "largest_move_of_the_rest_Å": 0.12}]}, "the_modified_layer": {"about": "All in r²SCAN+rVV10, as means over each group. For the surface's own atoms, two numbers are the values before and after the modification. Bonds are judged by distance. A back bond joins two of the starting surface's atoms, other than H and terminal groups, and counts as broken once it's 25% longer or another atom has gone into it. ICOHP (more negative for a stronger covalent bond, and not a bond energy) and the bond order ICOBI come from our DFT code's own, still provisional projection, and compare only between bonds of the same elements. Bader's charges are left out where their basins are in doubt. Löwdin's depend on the projection, and show only trends.", "added_atoms": [{"atoms": "16 O, bonded to 3 Au, with at least one of those over 0.6 Å above it", "height_over_those_Å": 0.1, "Bader_charge_e": -0.84, "Löwdin_charge_e": -0.84, "O–Au": {"length_Å": 2.08, "range_Å": [1.98, 2.34], "ICOHP_eV": -2.76, "ICOBI": 0.37}}, {"atoms": "16 O, bonded to 3 Au", "height_over_those_Å": 0.53, "Bader_charge_e": -0.8, "Löwdin_charge_e": -0.78, "O–Au": {"length_Å": 2.046, "ICOHP_eV": -2.93, "ICOBI": 0.41}}], "lowest_and_highest_added_atom_over_the_starting_top_Å": [-0.38, 2.69], "mean_distance_to_the_nearest_like_added_atom_Å": {"O": 2.58}, "the_surface's_atoms": [{"atoms": "8 Au, bonded to 1 O of the added atoms", "rise_Å": -0.11, "Bader_charge_e": [0.04, 0.27], "change_of_Löwdin_charge_e": 0.19, "back_bonds_an_atom": {"before": 12.0, "kept": 7.0, "broken": 5.0}, "kept_back_bonds": {"to": "Au", "length_Å": [2.9, 2.857], "ICOHP_eV": [-0.67, -0.74], "ICOBI": [0.093, 0.117]}}, {"atoms": "4 Au, bonded to 2 O of the added atoms", "rise_Å": -0.16, "Bader_charge_e": [0.04, 0.28], "change_of_Löwdin_charge_e": 0.19, "back_bonds_an_atom": {"before": 12.0, "kept": 9.0, "broken": 3.0}, "kept_back_bonds": {"to": "Au", "length_Å": [2.898, 3.025], "ICOHP_eV": [-0.66, -0.59], "ICOBI": [0.092, 0.095]}}, {"atoms": "8 Au, bonded to 4 O of the added atoms", "rise_Å": 1.17, "Bader_charge_e": [-0.04, 1.14], "change_of_Löwdin_charge_e": 1.15, "back_bonds_an_atom": {"before": 8.0, "kept": 4.0, "broken": 4.0, "new": {"Au": 1.0}}, "kept_back_bonds": {"to": "Au", "length_Å": [2.895, 3.261], "ICOHP_eV": [-0.77, -0.09], "ICOBI": [0.129, 0.02]}}, {"atoms": "12 lifted Au, bonded to 4 O of the added atoms", "rise_Å": 2.33, "Bader_charge_e": [-0.02, 1.11], "change_of_Löwdin_charge_e": 1.07, "back_bonds_an_atom": {"before": 9.3, "kept": 3.7, "broken": 5.7}, "kept_back_bonds": {"to": "Au", "length_Å": [2.895, 3.229], "ICOHP_eV": [-0.74, -0.12], "ICOBI": [0.118, 0.024]}}], "broken_back_bonds_in_the_cell": 84, "the_cell's_net_and_summed_absolute_moments_μB": {"after": [1.46, 1.5]}}, "levels_eV": {"work_function_before_and_after": {"r²SCAN+rVV10": [5.12, 5.57], "RPBE": [4.85, 5.27], "rev-vdW-DF2": [5.31, 5.7]}, "its_change": {"r²SCAN+rVV10": 0.45, "RPBE": 0.42, "rev-vdW-DF2": 0.39}}, "other_structures": {"others_that_r²SCAN+rVV10_relaxed_to_within_0.01_to_0.2_eV_a_cell": 0, "some_with_other_sites_or_bonds (which needn't be the next lowest)": [{"r²SCAN+rVV10_energy_above_this_one_eV_a_cell": 0.0, "added_atoms": "16 O bonded to 3 Au; 16 O bonded to 3 Au, with at least one of those over 0.6 Å above it. Broken bonds of the surface's own: 90. New ones: 7."}]}, "structure": {"about": "Relaxed in r²SCAN+rVV10, in Cartesian Å, and without its 48 deepest atoms.", "cell": [[11.597, 0.0, 0.0], [0.0, 11.597, 0.0], [0.0, 0.0, 28.0]], "added": ["O 10.73 7.64 12.87", "O 10.73 1.84 12.87", "O 4.93 4.74 12.87", "O 4.93 10.54 12.87", "O 6.67 6.86 12.87", "O 0.87 3.96 12.87", "O 6.67 1.06 12.87", "O 0.87 9.76 12.87", "O 7.83 3.31 12.83", "O 7.83 9.11 12.83", "O 2.03 6.21 12.83", "O 2.03 0.41 12.83", "O 3.78 2.49 12.83", "O 9.58 5.39 12.83", "O 9.58 11.19 12.83", "O 3.78 8.29 12.83", "O 5.00 10.54 9.92", "O 10.80 1.84 9.92", "O 5.00 4.74 9.92", "O 10.80 7.64 9.92", "O 0.80 3.97 9.92", "O 0.80 9.76 9.92", "O 6.60 1.07 9.92", "O 6.60 6.86 9.92", "O 1.88 0.65 9.80", "O 7.68 3.55 9.80", "O 7.68 9.35 9.80", "O 1.88 6.45 9.80", "O 9.72 5.15 9.80", "O 9.72 10.95 9.80", "O 3.92 2.25 9.80", "O 3.92 8.05 9.80"], "others": ["Au 0.00 5.80 12.85", "Au 0.00 0.00 12.85", "Au 5.80 8.70 12.85", "Au 5.80 2.90 12.85", "Au 2.90 4.35 12.76", "Au 8.70 7.25 12.76", "Au 8.70 1.45 12.76", "Au 2.90 10.15 12.76", "Au 0.00 2.90 11.38", "Au 5.80 0.00 11.38", "Au 0.00 8.70 11.38", "Au 5.80 5.80 11.38", "Au 8.70 4.35 11.32", "Au 8.70 10.15 11.32", "Au 2.90 1.45 11.32", "Au 2.90 7.25 11.32", "Au 0.00 0.00 9.92", "Au 5.80 2.90 9.92", "Au 5.80 8.70 9.92", "Au 0.00 5.80 9.92", "Au 2.95 5.76 8.04", "Au 2.95 11.55 8.04", "Au 8.75 2.86 8.04", "Au 8.75 8.65 8.04", "Au 8.65 5.84 8.04", "Au 2.85 2.94 8.04", "Au 8.65 0.04 8.04", "Au 2.85 8.74 8.04", "Au 5.80 5.80 8.00", "Au 5.80 0.00 8.00", "Au 11.60 2.90 8.00", "Au 11.60 8.70 8.00"]}, "notes_on_the_results": {"doubts": ["It's magnetic in r²SCAN+rVV10 (1.5 μB over all atoms) but hardly or not at all in RPBE, so that may be r²SCAN's known excess of magnetism."]}, "run_times": ["r²SCAN+rVV10 relaxation of the starting surface in our DFT code, with other functionals' single points (80 atoms): 1,830 s on 16 vCPUs (AMD EPYC).", "r²SCAN+rVV10 relaxations of a gas in our DFT code, with other functionals' single points, 6 runs (1 to 3 atoms): 29 to 971 s each on 8 vCPUs (AMD EPYC, Intel Xeon).", "relaxations with the treatment undone, on the learned potential PET-MAD-S (1.6): 31 s on 32 vCPUs (AMD EPYC 9755).", "r²SCAN+rVV10 relaxations of the surfaces that products leave behind, in our DFT code, with other functionals' single points, 2 runs (79 to 110 atoms): 999 to 8,472 s each on 32 vCPUs (AMD EPYC, Intel Xeon 6975P-C).", "basin hopping on the learned potentials PET-MAD-XS and PET-MAD-S (1.6), 2 runs (112 atoms): 2,630 to 3,173 s each on 16 vCPUs (AMD EPYC).", "random changes to structures, with no calculation: 7 s on 4 vCPUs (AMD EPYC).", "relaxations with a learned potential, and not DFT, 2 runs (112 atoms): 2 to 11 s each on one shared H100.", "r²SCAN+rVV10 relaxations of a coverage's candidates in our DFT code, with other functionals' single points, 2 runs (112 atoms): 9,539 to 19,649 s each on 32 vCPUs (Intel Xeon 6975P-C, Intel Xeon Platinum 8488C)."]}